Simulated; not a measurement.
{"formula": "C12H12N4", "space_group": "P2_1/c", "property": "orbital make-up of the electronic states", "method": {"name": "r²SCAN+rVV10, with Löwdin's projections of the states", "program": "our DFT code", "known_error": "In our tests on 61 crystals, our DFT code and VASP agreed within 0.05 eV on a centre and 1 point on a share nine times in ten, but another choice of orbitals often changes a share by 10 to 60% of itself, and typically moves a centre by 0.1 eV, or by 0.3 for an early metal's d and 0.7 for a metal's p."}, "notes": ["Our DFT code projects the states on free atoms' orbitals, made orthogonal by Löwdin's method, and our own script averages over energy, so counts and shares are approximate.", "A shell's centre is the mean energy of the middle 80% of its filled states, over all its element's atoms, and its marks are the means around their 10% and 90% points. Its count includes its share of the bonds, so a formally empty shell has one too.", "What a shell has below the lowest energy that is counted, as in the 2s bands of N, O and F, is left out, so its count can be short.", "Energies are from the valence-band top, and states are counted down to −12 eV. A shell may have gaps between its marks, so its centre is a mean and needn't be a level. Weight in a distant band can pull a mark far out, and the centre too.", "The shares of the highest filled and the lowest empty state are means over any states that are degenerate with them. Those within 0.3 eV can differ, since a flatter band nearby can outweigh that state.", "The rest of the states lies in shells that aren't named, such as most elements' outer s, or in no orbital, as between the atoms.", "The remaining notes are on the crystal's structure and ground state.", "In a crystal of molecules, the gap in r²SCAN+rVV10 was typically 35 to 45% narrower than by G₀W₀ in our tests."], "values": {"filled_shells": {"C 2p": {"electrons_per_atom": 2.7, "centre_eV": -5.02, "lower_mark_eV": -9.0, "upper_mark_eV": -1.9}, "H 1s": {"electrons_per_atom": 0.7, "centre_eV": -4.98, "lower_mark_eV": -9.6, "upper_mark_eV": -2.3}, "N 2p": {"electrons_per_atom": 3.3, "centre_eV": -3.69, "lower_mark_eV": -9.3, "upper_mark_eV": -0.4}}, "shares_within_0.3_eV_of_the_valence_band_top_percent": {"N 2p": 63, "C 2p": 17, "H 1s": 1, "the rest": 19}, "shares_within_0.3_eV_of_the_conduction_band_bottom_percent": {"C 2p": 48, "N 2p": 45, "H 1s": 3, "the rest": 4}, "shares_of_the_highest_filled_state_percent": {"N 2p": 63, "C 2p": 17, "H 1s": 1, "the rest": 19}, "shares_of_the_lowest_empty_state_percent": {"N 2p": 55, "C 2p": 39, "H 1s": 1, "the rest": 4}}, "structure": {"cell": {"a": 9.49, "b": 5.827, "c": 9.629, "beta": 116.55}, "sites": [["C", "4e", 0.0477, 0.2411, 0.4044], ["C", "4e", 0.065, 0.0392, 0.4923], ["C", "4e", 0.1882, 0.1682, 0.8907], ["C", "4e", 0.208, 0.5837, 0.0695], ["C", "4e", 0.3405, 0.2392, 0.0309], ["C", "4e", 0.3489, 0.0001, 0.5536], ["H", "4e", 0.1788, -0.0176, 0.8765], ["H", "4e", 0.186, 0.2569, 0.2853], ["H", "4e", 0.3455, 0.1541, 0.1343], ["H", "4e", 0.3484, 0.5823, 0.9507], ["H", "4e", 0.4422, 0.1798, 0.0163], ["H", "4e", 0.4563, 0.5523, 0.1545], ["N", "4e", 0.0888, 0.6524, 0.6651], ["N", "4e", 0.2182, 0.7341, 0.6547]], "relaxed_in": "r²SCAN+rVV10", "starting_structure": "a measured one from the Crystallography Open Database"}, "ground_state": {"method": "r²SCAN+rVV10", "program": "our DFT code", "energy_above_hull_meV_per_atom": 230, "magnetic_order": "none"}, "notes_on_the_results": {"notes": ["The remaining notes are on the crystal's structure and ground state.", "Its volume ends 6% smaller than in the measured structure from which it began. The calculation leaves out thermal and zero-point expansion."]}, "run_times": {"this_property": ["Our DFT code, r²SCAN+rVV10 single point with density of states (56 atoms, 45 k-points, 490-point k-mesh for the density of states): 70 s on 16 vCPUs (AMD EPYC)."]}}